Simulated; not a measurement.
{"material": "amorphous Al₆₀Si₂₅Sc₁₅ oxynitride with 50% N", "nominal_atomic_percent": {"Al": 26.09, "N": 28.26, "O": 28.26, "Sc": 6.52, "Si": 10.87}, "how_its_cells_were_made": "The learned potential PET-MAD-S 1.6 cooled 6 melts of about 100 atoms (starting temperature 3800 to 4300 K) at 83 to 94 K/ps, with its pressure corrected to DFT's, to 45% of their starting temperature, and then to 300 K in a few ps. VASP, in r²SCAN+rVV10 without spin, then relaxed each glass's atoms and volume at 0 K. Springs kept the hot anions from pairing. So fast a quench leaves more disorder than a real glass has, and the composition may really crystallise or unmix.", "cell": "Number 3 of 6. One cell's values scatter about the glass's.", "atoms_in_the_cell": {"Al": 26, "N": 28, "O": 28, "Sc": 6, "Si": 11}, "structure": {"method": "A learned potential's quench, last relaxed in r²SCAN+rVV10 by our DFT code.", "cubic_cell_side_angstrom": 10.438, "positions_angstrom": {"Al": [[6.27, 3.12, 9.46], [6.05, 2.15, 2.17], [2.32, 9.49, 4.91], [4.18, 3.81, 0.39], [7.02, 8.37, 5.35], [9.8, 6.39, 6.57], [5.75, 1.84, 6.44], [4.58, 4.77, 2.96], [1.79, 2.29, 9.55], [4.41, 1.01, 10.19], [6.95, 6.89, 7.84], [4.18, 5.89, 8.82], [3.43, 0.23, 7.36], [7.98, 4.08, 6.3], [1.77, 3.62, 2.22], [8.96, 5.05, 9.16], [5.05, 5.06, 6.07], [7.48, 9.46, 10.24], [8.03, 8.41, 2.53], [0.49, 3.58, 7.2], [4.56, 7.45, 3.91], [3.0, 6.38, 1.53], [7.36, 5.78, 3.81], [1.64, 4.87, 9.82], [2.36, 0.49, 2.18], [2.08, 6.49, 5.97]], "N": [[1.07, 3.33, 5.39], [8.69, 4.51, 4.6], [0.44, 9.1, 10.17], [5.2, 0.17, 7.02], [5.37, 2.42, 0.48], [6.94, 8.2, 1.08], [0.62, 10.17, 2.0], [3.1, 8.88, 7.72], [10.14, 1.08, 4.56], [4.36, 3.25, 6.39], [5.46, 5.74, 4.28], [2.35, 3.47, 0.47], [4.63, 4.1, 9.01], [5.69, 8.87, 4.13], [7.64, 9.55, 8.4], [3.72, 6.12, 6.99], [2.33, 0.73, 5.82], [10.42, 4.05, 2.78], [7.99, 5.27, 2.11], [1.94, 3.82, 8.28], [8.35, 7.53, 6.64], [10.4, 5.22, 10.24], [2.78, 5.06, 2.83], [7.74, 2.4, 2.8], [3.32, 1.59, 8.71], [3.19, 7.85, 5.18], [5.68, 10.16, 9.91], [9.42, 4.67, 7.35]], "O": [[7.83, 7.43, 4.0], [4.09, 7.6, 2.18], [4.98, 5.19, 1.23], [8.1, 6.6, 9.21], [7.55, 4.2, 9.8], [5.74, 7.8, 6.64], [4.83, 3.07, 3.15], [5.63, 0.39, 2.38], [3.36, 10.17, 3.52], [6.52, 1.82, 8.3], [8.66, 0.12, 0.48], [5.62, 6.79, 9.13], [6.66, 5.19, 6.86], [10.24, 9.5, 7.24], [0.17, 1.85, 7.25], [7.88, 9.91, 5.81], [2.91, 6.14, 10.09], [0.43, 1.49, 10.2], [0.54, 5.9, 5.09], [9.58, 7.86, 1.86], [5.22, 1.22, 4.74], [2.2, 2.05, 2.94], [0.92, 6.87, 7.29], [7.31, 2.51, 5.91], [3.33, 0.13, 0.82], [0.75, 9.03, 4.32], [8.66, 9.89, 3.27], [1.45, 7.23, 1.61]], "Sc": [[10.05, 5.85, 1.62], [1.14, 8.58, 8.32], [3.4, 2.36, 4.61], [8.1, 1.18, 4.5], [6.81, 6.14, 0.36], [5.09, 9.13, 1.2]], "Si": [[0.07, 4.4, 4.48], [0.54, 8.51, 1.29], [6.25, 0.1, 8.33], [10.25, 0.15, 0.32], [8.6, 3.81, 2.85], [0.78, 1.57, 5.76], [5.04, 10.34, 3.82], [10.25, 10.15, 3.6], [4.07, 7.87, 6.75], [3.59, 3.21, 7.96], [8.67, 9.2, 7.1]]}}, "density": {"method": "The volume that VASP's r²SCAN+rVV10 gave after the learned potential's quench.", "known_error": "It was 4% from the measured density (root mean square) in 45 oxide glasses and dense films.", "g_per_cm3": 3.1}, "thermal_conductivity": {"method": "Calculated by the harmonic theory of Allen and Feldman, in r²SCAN+rVV10 without spin, by our plane-wave PAW DFT code. That relaxed the cell's atoms again at its volume, to 0.003 eV/Å, and found its force constants by perturbation theory, at 500 eV and Γ. They were interpolated to 4×4×4 wavevectors, with the long-ranged forces of the Born charges. A mode's diffusivity sums its couplings to the others by the heat flux, and we gave that sum's delta function a Gaussian's standard deviation of 1.6 meV, which is four spacings of the lower half of the modes. The modes have Bose–Einstein statistics, and the structure is frozen at every temperature. Anharmonicity, the long free paths of sound waves, any electrons' heat and a film's interfaces are left out.", "known_error": "It usually reads low, and it failed its check on films. For about 55 bulk oxide glasses at room temperature, it gave a median 0.8 of the measured value, and 0.65 to 1.1 for eight in ten. About a quarter of those were measured as diffusivities, which we multiplied by our own heat capacities. For 19 oxide and nitride films the median was 0.8 too, but that range was 0.5 to 1.6, and it predicted the changes between one laboratory's films no better than assuming none. In–Zn and In–Ga–Zn oxides read 0.45 to 0.75, and no oxide of Hf or Zr could be checked. Other temperatures are nearly unchecked, and the cold values can be much lower still, as Si₃N₄'s was at 100 K.", "cautions": ["Some of these results are doubtful; see the notes after them."], "at_300_k_w_per_m_k": 1.19, "along_x_y_and_z_at_300_k_w_per_m_k": [1.24, 1.15, 1.19], "by_temperature_w_per_m_k": {"100 K": 0.465, "150 K": 0.731, "200 K": 0.933, "250 K": 1.08, "300 K": 1.19, "400 K": 1.34, "500 K": 1.42, "600 K": 1.48}, "notes_on_the_results": {"cautions": ["In this cell, halving or doubling the Gaussian changes the value at 100 K by 12%."]}}, "dielectric_response": {"method": "Perturbation theory in r²SCAN+rVV10 by our DFT code, on a shifted 2×2×2 mesh, with the ions' part from the harmonic modes at Γ. One soft mode can dominate that part in a cell.", "known_error": "These weren't themselves checked against measurements. In 356 oxide cells both constants were a median 2% above those of a method in VASP, whose static constant erred by about 25% against measured oxides. That one was 1.6 to 1.8 times too high for five of nine films with much La or Zr, and only 0.4 to 0.6 of the four highest measured constants, those of Nb₂O₅, SrTa₂O₆, LaLuO₃ and a bismuth borate.", "electronic_dielectric_constant": 3.69, "static_dielectric_constant": 9.49, "mean_born_charges_e": {"Al": 2.7, "N": -2.41, "O": -2.06, "Sc": 3.52, "Si": 3.08}}, "run_times": ["r²SCAN+rVV10 relaxation, perturbation theory with a field and Allen–Feldman sums in our DFT code (99 atoms): 361 s on 16 vCPUs (AMD EPYC)."]}